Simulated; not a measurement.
{"formula": "La6AgGa2", "space_group": "Immm", "property": "plasma frequency and Fermi velocity", "method": {"name": "r²SCAN", "program": "The DFT code and BoltzTraP2 26.3.1", "known_error": "In our tests on 28 metals, its plasma frequencies missed the measured ones by 13% in the median and were mostly too high, most of all in the magnets Fe and FeSn, at 1.7 and 2.6 times the measured."}, "notes": ["BoltzTraP2 interpolated the bands from 439 irreducible k-points. The sums over the Fermi surface are at 300 K, without spin–orbit coupling. The plasma frequency is Drude's, unscreened. All electrons are taken to have one mean free path λ, which isn't calculated. Correlations that make electrons heavier are left out.", "These are the figures of the magnetic order that is given, and can change much with that order."], "caution": "The crystal's structure or ground state is in some doubt; see the notes after the results.", "values": {"plasma_frequency_eV": 1.57, "rms_fermi_velocity_1e5_m_per_s": 1.85, "resistivity_times_mean_free_path_1e-16_ohm_m2": 40.6, "lowest_plasma_frequency_eV": 1.47, "highest_plasma_frequency_eV": 1.64, "resistivity_times_mean_free_path_along_best_axis_1e-16_ohm_m2": 37.5, "resistivity_times_mean_free_path_along_worst_axis_1e-16_ohm_m2": 47.3, "spin_polarisation_of_current_percent": 10}, "structure": {"cell": {"a": 10.215, "b": 10.331, "c": 10.789}, "sites": [["La", "8l", 0, 0.2971, 0.3296], ["La", "8m", 0.1936, 0, 0.2562], ["La", "8n", 0.1685, 0.2668, 0], ["Ag", "2a", 0, 0, 0], ["Ag", "2c", 0.5, 0.5, 0], ["Ga", "4e", 0.354, 0, 0], ["Ga", "4j", 0.5, 0, 0.3812]], "relaxed_in": "r²SCAN", "starting_structure": "a calculated one from the Alexandria database"}, "ground_state": {"method": "r²SCAN", "program": "dft", "energy_above_hull_meV_per_atom": 49, "magnetic_order": "ferromagnetic", "kind_of_order_is_decided_in_this_method": false}, "notes_on_the_results": {"notes": ["The plasma frequency is 1.64 eV along a, 1.61 along c and 1.47 along b, with a root mean square of 1.57.", "The resistivity times λ is 37.5 × 10⁻¹⁶ Ω m² along a, 38.2 along c and 47.3 along b, with a harmonic mean of 40.6.", "The mean plasma frequency is 1.17 eV for the majority spin and 1.06 eV for the minority spin, which add in squares. In these sums the two spins have 0.55 and 0.33 states per eV and atom, with root-mean-square velocities of 1.74 and 2.03 × 10⁵ m/s. With one relaxation time, the current's spin polarisation is 10%, in favour of the majority spin.", "The remaining notes are on the crystal's structure and ground state.", "The magnetic order is undecided, since the lowest states are too close to rank with confidence. DFT often gives a metal weak moments that the real one lacks, so this one's may not be real."]}, "run_times": {"this_property": ["r²SCAN single point with band energies, 7 runs (18 atoms, 192 k-points, spin-polarised): from 3.0 min (bands at 27 k-points) to 4.4 min (bands at 171 k-points) on 16 vCPUs, summing to 26 min.", "BoltzTraP2, band interpolation and Boltzmann transport, 4 runs (18 atoms): from 4 s (26 bands, 27 irreducible k-points) to 6 s (27 bands, 439 irreducible k-points) on 4 vCPUs (Intel Xeon), summing to 19 s.", "Together these used 7.0 vCPU-hours."]}}